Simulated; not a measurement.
{"formula": "Hf2BN", "space_group": "Cmcm", "property": "optical response and colour of a metal", "method": {"name": "r²SCAN", "program": "dft", "known_error": "In our tests on 21 metals, its reflectance near 633 nm missed the measured one by 4 percentage points in the median, but by 19 to 28 in copper, TiN and AuAl₂, and in an earlier test by 38 in VN."}, "notes": ["The spectrum is that of independent particles, without local fields or spin–orbit coupling. The free electrons' damping isn't calculated, but taken as 0.1 eV. The transitions between bands are smeared by 0.1 eV, and their lifetimes, which would smooth peaks and dips, are left out.", "A reflectance is a flat surface's at normal incidence, and the colour is that of its mirror reflection in daylight. They and ε are means over polarisations. The film is free-standing and has that mean ε, and the sunlight is AM1.5G. The sphere is far smaller than the wavelength, and a value for a range is a mean over photon energy. The dip is the lowest clear local minimum from 390 to 750 nm, and its place is only rough.", "The lowest plasmon is taken as the first energy at which ε₁ rises through zero with an ε₂ under 2, or under 5 if that zero is sharp. The strongest peak of energy loss can lie far higher. Over 8 eV ε₁ often grazes zero, so the plasmon can be many eV wide, and another zero could have counted. Its energy hasn't been tested against measurement."], "values": {"unscreened_plasma_energy_of_free_electrons_eV": 4.3, "least_unscreened_plasma_energy_over_polarisations_eV": 3.77, "polarisation_of_plasmon_and_onset": "along c", "lowest_plasmon_eV": 20.21, "interband_onset_eV": null, "reflectance_percent": {"450 nm": 41, "550 nm": 48, "633 nm": 58, "650 nm": 59}, "permittivity_at_633_nm": {"ε1": -4.9, "ε2": 17}, "dip_in_reflectance": {"wavelength_nm": 470, "reflectance_percent": 40}, "interband_ε2": {"0.5 eV": 50, "0.75 eV": 42, "1 eV": 33, "1.25 eV": 27, "1.5 eV": 28, "2 eV": 16, "3 eV": 12, "5 eV": 5.7}, "plasmonic_quality_−ε1/ε2_at_633_nm": 0.29, "colour_CIELAB": {"L*": 76, "a*": 5, "b*": 10, "C*": 11}, "sunlight_absorbed_by_an_opaque_piece_percent": 43, "daylight_through_a_10_nm_film_percent": 32, "width_of_hyperbolic_range_eV": 0.0, "absorption_of_a_small_sphere_in_water_um2_per_um3": {"400 to 700 nm": 18, "700 to 1350 nm": 5.2}, "mean_interband_ε2_from_800_to_2500_nm": 35}, "structure": {"cell": {"a": 3.335, "b": 18.516, "c": 3.18}, "sites": [["Hf", "4c", 0, 0.0721, 0.25], ["Hf", "4c", 0, 0.3083, 0.25], ["B", "4c", 0, 0.4748, 0.25], ["N", "4c", 0, 0.1908, 0.25]], "relaxed_in": "r²SCAN", "starting_structure": "a calculated one from the Alexandria database"}, "ground_state": {"method": "r²SCAN", "program": "dft", "energy_above_hull_meV_per_atom": 63, "magnetic_order": "none"}, "notes_on_the_results": {"notes": ["The free electrons' plasma energy is 4.30 eV (4.2 along a, 3.8 along b and 4.8 along c). The plasmon is given for light polarised along c, where the crystal conducts best. That polarisation's ε₁ first rises through zero at 1.18 eV, but with an ε₂ of 22 that is too damped to count as a plasmon. The lowest zero that is sharp, or has little loss, is the plasmon at 20.21 eV.", "Up to 8 eV, the mean ε₂ of the transitions between bands has local peaks of 50 at 0.5 eV and 8.3 at 6.3 eV. For light polarised along c, the ε₂ of the transitions between bands is already over 1 at 0.3 eV, the lowest energy that is looked at, so no onset is given. A clear window, in which it stays under 1 just above the plasmon, is looked for only where the plasmon lies under 5 eV.", "At 633 nm, depending on the polarisation, it reflects 54% along a, 57% along b and 63% along c, a contrast of 9 points.", "Between 0.5 and 5 eV, a small sphere of it in water absorbs with its most prominent peak at 4.60 eV, where its cross-section for each volume is 52 μm² per μm³ and ε is 0.88 + 5.2i for the polarisation that absorbs most. The sphere's plasmon needs ε₁ near −3.5 and a small ε₂.", "From 2.57 eV to 4.38 eV, ε₁ is negative for one polarisation and positive for another, and that is the widest of several such stretches. But to count as hyperbolic it has to be larger in size than ε₂ in both, and no such range is 0.05 eV wide. Within that stretch it comes nearest at 3.21 eV, where ε is 4.3 + 9.4i along a, −7.5 + 16i along b and 2.4 + 14i along c."]}, "run_times": {"this_property": ["r²SCAN single point with independent-particle optics (8 atoms, 630 k-points, 52 empty bands): 57 min on 4 vCPUs (AMD EPYC)."]}}